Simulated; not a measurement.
{"formula": "Ni5Pd", "space_group": "Pmmn", "property": "electric field gradients and quadrupole couplings", "method": {"name": "r²SCAN", "program": "our DFT code", "known_error": "In our tests on 74 crystals, none a known magnet or with a U, 83 quadrupole couplings lay typically 10% from the measured ones, but small ones can be far off, and in four salts with nearly degenerate d orbitals Fe's Mössbauer splittings were mostly 1.6 to 3 times too large."}, "notes": ["The gradients are for atoms at rest. Vzz is the tensor's principal value of largest size. A coupling is the size of eQVzz/h, for the isotope's tabulated quadrupole moment Q (Stone, IAEA, INDC(NDS)-0833, 2021). A site's number counts its element's sites in the structure's order.", "The gradient at Pd is what is left of large parts that cancel. In our repeats of gradients over 0.3 × 10²¹ V/m² that passed our other checks, our DFT code's and VASP's sizes differed by over a quarter at 3 of 36 sites of Pd and 12 of 55 of Pt.", "The gradients are those of the magnetic state, whose order, uneven filling of the orbitals or slight distortion can give a site a gradient or an asymmetry that the structure's symmetry forbids. Where it makes a site's atoms differ, the largest is given. An NQR line leaves out the hyperfine field of that order, which would split it.", "The remaining notes are on the crystal's structure and ground state.", "r²SCAN can give a metal moments that are too large, or that the real one lacks, and can choose the wrong order."], "caution": "Some of these results are doubtful; see the notes after them.", "values": {"sites": {"Ni1": {"Vzz_1e21_V_per_m2": 0.68, "asymmetry": 0.46, "Vzz_axis": "along b (towards a neighbouring Ni)", "isotope": "61Ni", "quadrupole_coupling_size_MHz": 2.65, "highest_NQR_line_MHz": 1.37}, "Ni2": {"Vzz_1e21_V_per_m2": 0.22, "asymmetry": 0.58, "Vzz_axis": "at 76° to its shortest bond (to Ni)", "isotope": "61Ni", "quadrupole_coupling_size_MHz": 0.851, "highest_NQR_line_MHz": 0.449}, "Ni3": {"Vzz_1e21_V_per_m2": 0.36, "asymmetry": 0.3, "Vzz_axis": "along c (towards a neighbouring Ni)", "isotope": "61Ni", "quadrupole_coupling_size_MHz": 1.4, "highest_NQR_line_MHz": 0.713}, "Pd": {"Vzz_1e21_V_per_m2": -0.71, "asymmetry": 0.79, "isotope": "105Pd", "quadrupole_coupling_size_MHz": 11.3, "highest_NQR_line_MHz": 3.09}}}, "structure": {"origin_choice": 2, "cell": {"a": 3.545, "b": 7.578, "c": 5.07}, "sites": [["Ni", "2a", 0.25, 0.25, 0.1237], ["Ni", "4e", 0.25, 0.5776, 0.118], ["Ni", "4e", 0.25, 0.5839, 0.6352], ["Pd", "2a", 0.25, 0.25, 0.6252]], "relaxed_in": "r²SCAN", "starting_structure": "a calculated one from the Alexandria database"}, "ground_state": {"method": "r²SCAN", "program": "our DFT code", "energy_above_hull_meV_per_atom": 36, "magnetic_order": "ferromagnetic"}, "notes_on_the_results": {"notes": ["At Ni2, a coarser mesh of k-points changes the gradient by 7%.", "By Löwdin's projections, Ni1's d orbitals hold 8.78 electrons, and dxy + dx²−y² − (dxz + dyz)/2 − dz² is +0.02, with z along the axis of Vzz; Ni2's d orbitals hold 8.78 electrons, and dxy + dx²−y² − (dxz + dyz)/2 − dz² is −0.02, with z along the axis of Vzz; Ni3's d orbitals hold 8.78 electrons, and dxy + dx²−y² − (dxz + dyz)/2 − dz² is 0.00, with z along the axis of Vzz. These counts move charge from anions to cations, so they compare only between sites with like neighbours, and to about 0.03 electron. A positive imbalance makes Vzz more positive, but uneven p orbitals, which aren't counted, often outweigh it.", "The gradient at Ni1, Ni2 and Ni3 is less sure than the known error says. In our repeats of gradients over 0.3 × 10²¹ V/m² that passed our other checks, our DFT code's and VASP's sizes differed by over a quarter at 17 of 48 sites of Ni and 12 of 44 of Ir, against 4% of all others.", "At Pd, a coarser mesh of k-points may change the gradient by up to a quarter, or by 0.04 × 10²¹ V/m² where it is small."]}, "run_times": {"this_property": ["Our DFT code, r²SCAN single point with electric field gradients, 2 runs (12 atoms, spin-polarised): 55 s (660 k-points) and 89 s (1,296 k-points) on 16 vCPUs (AMD EPYC).", "Our DFT code, r²SCAN single point (12 atoms, 660 k-points, spin-polarised): 93 s on 16 vCPUs (AMD EPYC).", "Together these used 63 vCPU-minutes."]}}